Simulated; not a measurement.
{"formula": "As2Te3O11", "space_group": "P-1", "property": "Bader charges", "method": {"name": "r²SCAN+rVV10, with Bader's analysis of the density", "program": "our DFT code", "known_error": "In our tests on over 100 crystals, our DFT code's and VASP's mean charges of an element differed by 0.01 e in the median, and by about 0.3 e at most, in perchlorates, where our DFT code's match a calculation with all the electrons."}, "notes": ["A Bader charge is not an oxidation state: in a salt it's usually smaller, and in an alloy it also counts how the atoms share the space.", "Our own script averages the atoms' charges, and gives any maximum of the density on a bond between two like atoms of a non-metal or metalloid to those atoms.", "The values leave out spin–orbit coupling.", "The remaining notes are on the crystal's structure and ground state.", "The gap in r²SCAN+rVV10 is typically 20 to 30% too narrow, by our tests."], "values": {"mean_charges_e": {"As": 2.85, "Te": 2.53, "O": -1.21}, "mean_basin_volumes_Å3": {"As": 7.8, "Te": 16.1, "O": 15.1}}, "structure": {"cell": {"a": 6.539, "b": 7.63, "c": 10.301, "alpha": 68.09, "beta": 82.15, "gamma": 77}, "sites": [["As", "2i", 0.1869, 0.096, 0.1122], ["As", "2i", 0.3082, 0.3871, 0.3912], ["Te", "2i", 0.1843, 0.7559, 0.5182], ["Te", "2i", 0.2721, 0.6022, 0.8474], ["Te", "2i", 0.2888, 0.0445, 0.7941], ["O", "2i", 0.0308, 0.9323, 0.1516], ["O", "2i", 0.0543, 0.3113, 0.1167], ["O", "2i", 0.153, 0.2222, 0.4419], ["O", "2i", 0.1684, 0.5978, 0.4031], ["O", "2i", 0.2059, 0.5322, 0.6834], ["O", "2i", 0.2416, 0.8473, 0.6893], ["O", "2i", 0.2996, 0.1491, 0.9454], ["O", "2i", 0.3298, 0.7923, 0.9303], ["O", "2i", 0.3756, 0.9963, 0.2284], ["O", "2i", 0.4086, 0.4332, 0.2249], ["O", "2i", 0.4952, 0.2972, 0.5115]], "relaxed_in": "r²SCAN+rVV10", "starting_structure": "a calculated one from the Materials Project"}, "ground_state": {"method": "r²SCAN+rVV10", "program": "our DFT code", "energy_above_hull_meV_per_atom": 0, "magnetic_order": "none"}, "run_times": {"this_property": ["Our DFT code, r²SCAN+rVV10 single point with Bader charges (32 atoms, 90 k-points): 32 s on 16 vCPUs (AMD EPYC)."]}}